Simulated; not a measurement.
{"formula": "La2Bi2TeSe", "space_group": "P4mm", "property": "band gap", "method": {"name": "HSE06, without phonons or spin–orbit coupling, but for the values that name the coupling", "program": "dft", "known_error": "In our tests HSE06 closed several narrow gaps, of up to 0.3 eV, and an optical one of 0.75 eV. A zero can also be false where the real crystal has a lower symmetry."}, "notes": ["The calculation keeps the crystal's symmetry, so it could miss a gap that needs orbitals or charges to order, or atoms to pair."], "structure": {"cell": {"a": 4.421, "c": 9.525}, "sites": [["La", "1a", 0, 0, 0], ["La", "1b", 0.5, 0.5, 0.4109], ["Bi", "2c", 0.5, 0, 0.706], ["Te", "1a", 0, 0, 0.3351], ["Se", "1b", 0.5, 0.5, 0.0753]], "relaxed_in": "r²SCAN+rVV10", "starting_structure": "a calculated one from the Open Quantum Materials Database"}, "values": {"band_gap_eV": 0.0, "band_gap_with_spin_orbit_eV": 0.0}, "ground_state": {"method": "r²SCAN+rVV10", "program": "dft", "energy_above_hull_meV_per_atom": 35, "band_gap_eV": 0.0, "band_gap_with_spin_orbit_eV": 0.0, "magnetic_order": "none"}, "notes_on_the_results": {"notes": ["The valence and conduction bands overlap, by at least 0.28 eV.", "When HSE06 is made self-consistent with spin–orbit coupling, any gap is still under 0.05 eV."]}, "run_times": {"this_property": ["HSE06 single point with band energies (6 atoms, 72 k-points, bands at 10 k-points): 27 s on 16 vCPUs (Intel Xeon).", "HSE06+SOC single point with band energies (6 atoms, 72 k-points, bands at 5 k-points): 4.3 min on 16 vCPUs (Intel Xeon).", "Together these used 75 vCPU-minutes."]}}